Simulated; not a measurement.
{"formula": "HoCuPb", "space_group": "P6_3/mmc", "property": "orbital make-up of the electronic states", "method": {"name": "r²SCAN, with Löwdin's projections of the states", "program": "our DFT code", "known_error": "In our tests on 61 crystals, our DFT code and VASP agreed within 0.05 eV on a centre and 1 point on a share nine times in ten, but another choice of orbitals often changes a share by 10 to 60% of itself, and typically moves a centre by 0.1 eV, or by 0.3 for an early metal's d and 0.7 for a metal's p."}, "notes": ["Our DFT code projects the states on free atoms' orbitals, made orthogonal by Löwdin's method, and our own script averages over energy, so counts and shares are approximate.", "A shell's centre is the mean energy of the middle 80% of its filled states, over all its element's atoms, and its marks are the means around their 10% and 90% points. Its count includes its share of the bonds, so a formally empty shell has one too.", "Energies are from the Fermi level, and states are counted down to −12 eV, or −17 for Ho 5d, Pb 6s and Pb 6p. A shell may have gaps between its marks, so its centre is a mean and needn't be a level. Weight in a distant band can pull a mark far out, and the centre too.", "Densities of states are of both spins, and are converged to about 5%, except beside narrow peaks and in dips. Those at the Fermi level are averaged over about 0.1 eV, so beside a steep edge they take in its tail.", "The rest of the states lies in shells that aren't named, such as most elements' outer s, or in no orbital, as between the atoms. Most metals' empty p shells aren't projected on, so their neighbours' counts and shares take in part of that weight.", "The d shell of Ho is wide enough to take in part of the neighbours' states, so its weight in the filled states and at the Fermi level can be too high.", "These states are calculated without spin–orbit coupling, which would split Pb 6p.", "The remaining notes are on the crystal's structure and ground state.", "A real form can lie above another if it is made at high pressure or temperature. DFT can also misrank two forms, as r²SCAN puts rutile above anatase, and hcp Co above bcc.", "Ho is calculated as trivalent, with its 4f electrons held in the core, so their moment and levels are left out. Its PAW file is pslibrary's, regenerated with an added f projector that was set by agreement with VASP.", "The ground state's values with spin–orbit coupling are our DFT code's without it, plus the changes that VASP finds in r²SCAN, since our DFT code can't add it with our PAW files that hold 4f electrons in the core."], "structure": {"cell": {"a": 4.543, "c": 7.425}, "sites": [["Ho", "2a", 0, 0, 0], ["Cu", "2c", "1/3", "2/3", 0.25], ["Pb", "2d", "1/3", "2/3", 0.75]], "relaxed_in": "r²SCAN", "starting_structure": "a calculated one from the Materials Project"}, "values": {"filled_shells": {"Ho 5d": {"electrons_per_atom": 2.1, "centre_eV": -2.39, "lower_mark_eV": -7.3, "upper_mark_eV": -0.4}, "Cu 3d": {"electrons_per_atom": 9.7, "centre_eV": -3.18, "lower_mark_eV": -3.8, "upper_mark_eV": -2.5}, "Pb 6s": {"electrons_per_atom": 1.5, "centre_eV": -9.47, "lower_mark_eV": -10.2, "upper_mark_eV": -6.2}, "Pb 6p": {"electrons_per_atom": 3.3, "centre_eV": -2.67, "lower_mark_eV": -4.9, "upper_mark_eV": -0.7}}, "states_at_the_fermi_level_per_eV_per_atom": 0.3, "mean_states_per_eV_per_atom_in_ranges_from_the_fermi_level": {"−1.5 to 0 eV": 0.5, "−0.3 to 0 eV": 0.27, "0 to 0.3 eV": 0.3, "0 to 1.5 eV": 0.41}, "shares_at_the_fermi_level_percent": {"Ho 5d": 65, "Pb 6p": 17, "Cu 3d": 9, "Pb 6s": 1, "the rest": 8}, "states_at_the_fermi_level_per_eV_per_atom_of_its_element": {"Ho 5d": 0.58, "Cu 3d": 0.082, "Pb 6s": 0.009, "Pb 6p": 0.15}}, "ground_state": {"method": "r²SCAN", "program": "our DFT code", "energy_above_hull_meV_per_atom": 100, "magnetic_order_without_4f_moments": "none"}, "notes_on_the_results": {"notes": ["Within 1.5 eV of the Fermi level the density of states, per eV and atom and averaged over about 0.1 eV, is highest (0.66) at −0.55 eV. Within 1.5 eV of the Fermi level it is lowest (0.26) at −0.20 eV.", "The remaining notes are on the crystal's structure and ground state.", "The crystal lies 100 meV per atom above another structure of this formula, one built by analogy with a form of HoAuPb, in space group F-43m."]}, "run_times": {"this_property": ["Our DFT code, r²SCAN single point with density of states (6 atoms, 405 k-points, 2,601-point k-mesh for the density of states): 51 s on 4 vCPUs (AMD EPYC)."]}}